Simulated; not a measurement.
{"formula": "HgNp(SO4)2", "space_group": "P-3m1", "property": "magnetic ground state among collinear orders", "method": {"name": "r²SCAN+rVV10", "program": "dft", "known_error": "On compounds of Ce, Yb and the actinides in our tests, it told rightly whether a magnet has a net moment or is an antiferromagnet in 29 of 41, and gave moments to 30 of 43 that have no magnetic order."}, "notes": ["The moments are spins alone, and a site's is that within a sphere whose radius is about 0.4 of its atom's shortest bond.", "The values with spin–orbit coupling rest on a further run, with no atom moved and the spins started along c. All the others leave it out. A small change in an actinide's spin doesn't show that the coupling matters little.", "A partly filled 5f shell has several states in r²SCAN, and a calculation can end in one that is up to 0.1 eV per atom above the lowest, with another gap and another ranking of the magnetic orders.", "The moments on neptunium are the spins alone, without the orbital moment, which opposes the spin and is usually as large or larger. The real moments on neptunium, and their order, may be quite different, or they may vanish.", "r²SCAN puts the filled 5f levels of neptunium too high and the empty ones too low, so the real gap may be much wider than r²SCAN's, as it was by 1.5 to 2 eV in our tests of three dioxides.", "The nearest spins form triangles, whose three spins can't all be opposed. So a non-collinear order, which this search leaves out, may be lower."], "caution": "Some of these results are doubtful; see the notes after them.", "structure": {"cell": {"a": 5.755, "c": 7.158}, "sites": [["Hg", "1a", 0, 0, 0], ["Np", "1b", 0, 0, 0.5], ["S", "2d", "1/3", "2/3", 0.2643], ["O", "2d", "1/3", "2/3", 0.0655], ["O", "6i", 0.195, 0.805, 0.3453]], "relaxed_in": "r²SCAN+rVV10", "starting_structure": "a calculated one from the Alexandria database"}, "values": {"magnetic_order": "antiferromagnetic", "kind_of_order_is_decided_in_this_method": true, "net_moment_μB_per_formula_unit": 0.0, "site_moments_μB": {"Np": [2.61, -2.61]}, "with_spin_orbit": {"sizes_of_spin_moments_μB": {"Np": 2.47}}, "without_it_on_the_same_k_points": {"sizes_of_spin_moments_μB": {"Np": 2.61}}, "list_of_orders_from_another_structure_or_filling": [{"order": "spins opposed in 2/3 of the Np–Np pairs at 5.75 Å and all at 7.30 Å", "energy_meV_per_magnetic_atom": -385}, {"order": "the ground state's order (spins opposed in 2/3 of the Np–Np pairs at 5.75 Å and none at 7.30 Å)", "energy_meV_per_magnetic_atom": -385}, {"order": "parallel spins", "energy_meV_per_magnetic_atom": 0}, {"order": "spins opposed in none of the Np–Np pairs at 5.75 Å and all at 7.30 Å", "energy_meV_per_magnetic_atom": 26}]}, "ground_state": {"method": "r²SCAN+rVV10", "program": "dft", "energy_above_hull_meV_per_atom": 60}, "notes_on_the_results": {"notes": ["By their coarse meshes of k-points, the list's energies can be several meV off.", "The crystal's relaxation moved far from the starting structure.", "The crystal's strongest bonds, judged by their lengths, formed layers before its relaxation, and now form a three-dimensional network.", "Spins are opposed in 2/3 of the Np–Np pairs at 5.76 Å and in none at 7.16 Å. The spins form alternating (100) layers, 5.0 Å apart.", "This is the lowest state found from 11 collinear starts. The list's distances and energies, per Np, are from rougher runs with fewer k-points, on the structure to which parallel spins first relaxed. With the two compared states relaxed and with the full k-points, this state lies 1.7 meV per Np below parallel spins. The order that is lowest in the list has no final run to set against this one, so the pattern of the opposed spins is in doubt. The list leaves out the state without moments, which lies at +2181. In the list, the states at 0 and +26 are metals.", "Parallel spins gain 406 meV per Np on leaving the crystal's symmetry, under which the electrons share a degenerate level's orbitals equally. That comes from filling some of those orbitals rather than others, together with the distortion, and mostly from the filling if the atoms hardly move. The comparison of the orders allows for it.", "Spin–orbit coupling, which the search of orders leaves out, splits an f shell's levels by itself, so the real crystal may gain nothing by distorting.", "The list is from before parallel spins gained 406 meV per Np, so its differences hold much of that gain, and aren't couplings of the spins."]}}